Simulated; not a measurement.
{"material": "amorphous Al₀.₈Y₀.₂O₁.₅ on GaN", "family": "amorphous insulators on GaN and silicon carbide", "design": {"channel": "GaN", "host": "Al", "guest": "Y", "share": 0.2, "nitrogen": 0}, "what": "band alignment of amorphous Al₀.₈Y₀.₂O₁.₅ on GaN(0001)", "method": "The line-up is the mean of 10 stacks in r²SCAN, and the insulator's edges are the median of 6 vibrating cells in dielectric-dependent PBE0. All were quenched with the learned potential PET-MAD. The channel's edges are HSE06's, with spin–orbit coupling. The code is our DFT code, but for the channel's lattice and spin–orbit shift and the permittivity, which are VASP's. The interfaces are abrupt, with no interlayer. A stack has a gap if r²SCAN gives it over 0.3 eV at its one k-point. The others are averaged in, and the barriers are unsound if they are the majority. VASP is version 6.6.1, in our patched build r9 for the channel, and our patched build r10 for the permittivity. Stacks and cells of the glass are tested by their structures, with limits of our own, and those that fail are left out of the means. A stack fails if no chain of bonds leads through its insulator, if it holds a molecule of N₂, or if it partly crystallised. A cell of the glass fails for either of the last two reasons, and also counts as partly crystallised if neighbouring cations' bond-order vectors q₆ overlap by over 0.5 on average. One with a bond between two anions is also run in r²SCAN on 2×2×2 k-points, and fails unless it has a gap of at least 0.5 eV there. Any that fail several tests are counted under only one. The method's own check against measurements was made without these tests. PET-MAD gives forces in two ways, as the gradient of its energy and by a quicker direct prediction, which needn't agree with it. The glass alone was quenched with the gradient. The stacks, and the glasses in the method's own check against measurements, were quenched with the direct forces. On average, the middles of the stacks' films are 90% as dense as the glass. The optical permittivity is from r²SCAN in VASP.", "check_against_measurements": {"summary": "Barriers for holes were compared with 18 photoemission values from three groups, mostly of simple oxides on GaN. A change of insulator within one group's values was 0.63 eV off, against 1.03 eV for predicting no change, but among the metal oxides alone it was hardly better than predicting no change. Barriers for electrons failed the same check (1.6 eV off, no better than no change), and oxynitrides, the interface's own dipole and the other properties are unchecked.", "properties": {"barrier for holes": {"bar": "missed, with an error in a change of 0.63 eV, where 0.5 was allowed and predicting no change gives 1.03", "least_change_taken_as_resolved": "0.65 eV"}}, "failed": {"barrier for electrons": "an error in a change of 1.63 eV, against a bar of 0.50 and 1.60 for predicting no change"}}, "known_limit": "Against 12 measured cases on GaN and SiC, ten of this method's conduction edges were within about 0.8 eV, as often high as low. MgO's was about 3 eV too low, and that of an oxide of Al and Ti 1.5 eV too high. So a change in the barrier for electrons between insulators was no better than predicting none.", "caveats": ["By our own rule, a cell is partly crystallised if its cations' strongest Bragg peak is over half a perfect crystal's. Glassy ones have 0.15 to 0.4 of it, and some lie between.", "The hybrid's gaps of these glasses can miss those of real films by about 2 eV either way. Silica's is 9.9 eV against a measured 8.9 (Afanas'ev and Stesmans, 2000), and MgO's barriers on GaN are 2.3 eV for holes and 0.1 for electrons, against a measured 1.2 and 2.8 (Supardan and colleagues, 2019)."], "against_photoemission": "This very pair wasn't compared. In the check's Al₂O₃ on GaN, the insulator's conduction edge over the channel's valence edge is 0.13 eV above the median of 3 series of measurements (whose values span 0.8 eV), and the barrier for holes is within 0.1 eV of the median of 2 series of measurements (whose values span 0.8 eV). This design may miss by another amount.", "percent_of_stacks_with_a_gap": 100.0, "channel_gap_ev": 3.154, "values": {"electron_barrier_ev": 2.293, "hole_barrier_ev": 1.439, "insulator_gap_ev": 6.886, "density_g_cm3": 3.554, "optical_permittivity": 2.969}, "standard_errors_of_sampling": {"electron_barrier_ev": 0.118, "hole_barrier_ev": 0.12, "insulator_gap_ev": 0.071, "density_g_cm3": 0.039, "optical_permittivity": 0.029}, "tests_of_the_structures": {"stacks": {"calculated": 10, "passed": 10}, "cells_of_the_glass": {"calculated": 6, "passed": 6}}, "definitions": "The barrier for holes is the channel's valence edge less the insulator's, and that for electrons is the insulator's conduction edge less the channel's. By our own rule, the glass's valence edge passes over one filled level for every 20 anions, which in oxides usually puts it 0.2 to 0.7 eV under the highest, and with nitrogen can put it further. Its conduction edge passes over up to as many empty levels that are spread over fewer than ten atoms.", "run_times": ["r²SCAN and HSE06 on the channel's crystal in our DFT code (4 atoms): 11 s on 16 vCPUs (Intel Xeon).", "melt and quench of the insulator on the channel with PET-MAD, 10 runs (302 atoms): 783 to 1,766 s each on 16 vCPUs (AMD EPYC, Intel Xeon).", "r²SCAN relaxation of the stack in our DFT code, 10 runs (392 atoms): 323 to 1,390 s each on 16 vCPUs (AMD EPYC, Intel Xeon).", "melt, quench and vibrations of the glass with PET-MAD, on its energy's gradient, 6 runs (115 atoms): 5,129 to 5,191 s each on 4 vCPUs (AMD EPYC).", "r²SCAN relaxation of the glass in our DFT code, 6 runs (115 atoms): 86 to 581 s each on 16 vCPUs (AMD EPYC, Intel Xeon).", "levels of the glass in our DFT code, once with HSE06 and twice with dielectric-dependent PBE0, 6 runs (115 atoms): 126 to 533 s each on 16 vCPUs (AMD EPYC, Intel Xeon)."]}